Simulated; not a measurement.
{"formula": "NbWTe4", "space_group": "Cm", "property": "plasma frequency and Fermi velocity", "method": {"name": "r²SCAN+rVV10", "program": "The DFT code and BoltzTraP2 26.3.1", "known_error": "In our tests on 28 metals, its plasma frequencies missed the measured ones by 13% in the median and were mostly too high, most of all in the magnets Fe and FeSn, at 1.7 and 2.6 times the measured."}, "notes": ["BoltzTraP2 interpolated the bands from 384 irreducible k-points. The sums over the Fermi surface are at 300 K, without spin–orbit coupling. The plasma frequency is Drude's, unscreened. All electrons are taken to have one mean free path λ, which isn't calculated. Correlations that make electrons heavier are left out."], "structure": {"cell": {"a": 14.502, "b": 3.546, "c": 6.52, "beta": 110.8}, "sites": [["Nb", "2a", 0, 0, 0], ["W", "2a", 0.4858, 0, 0.6293], ["Te", "2a", 0.0956, 0, 0.4746], ["Te", "2a", 0.389, 0, 0.167], ["Te", "2a", 0.6467, 0, 1.0096], ["Te", "2a", 0.8408, 0, 0.6114]], "relaxed_in": "r²SCAN+rVV10", "starting_structure": "a calculated one from the Alexandria database"}, "values": {"plasma_frequency_eV": 2.43, "rms_fermi_velocity_1e5_m_per_s": 3.95, "resistivity_times_mean_free_path_1e-16_ohm_m2": 35.2, "lowest_plasma_frequency_eV": 1.39, "highest_plasma_frequency_eV": 3.32, "resistivity_times_mean_free_path_along_best_axis_1e-16_ohm_m2": 21.2, "resistivity_times_mean_free_path_along_worst_axis_1e-16_ohm_m2": 90.1}, "ground_state": {"method": "r²SCAN+rVV10", "program": "dft", "energy_above_hull_meV_per_atom": 18, "magnetic_order": "none"}, "notes_on_the_results": {"notes": ["The plasma frequency is 3.32 eV along b, 2.18 along c and 1.39 normal to the bc plane, with a root mean square of 2.43. On their own k-mesh, these sums have 0.38 states per eV and atom at the Fermi level.", "The resistivity times λ is 21.2 × 10⁻¹⁶ Ω m² along b, 37.0 at 3° from c and 90.1 at 3° from the normal to the bc plane, with a harmonic mean of 35.2."]}, "run_times": {"this_property": ["r²SCAN+rVV10 single point with band energies, 3 runs (6 atoms, 288 k-points): from 12 s (bands at 144 k-points) to 15 s (bands at 320 k-points) on 16 vCPUs (AMD EPYC), summing to 41 s.", "BoltzTraP2, band interpolation and Boltzmann transport, 2 runs (6 atoms, 4 bands): 3 s (144 irreducible k-points) and 4 s (384 irreducible k-points) on 4 vCPUs (AMD EPYC).", "Together these used 11 vCPU-minutes."]}}